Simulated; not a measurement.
{"formula": "CaHfS3", "space_group": "Pnma", "property": "point defect", "of": {"defect": "S vacancy", "site": ["S", "4c", 0.4672, 0.25, 0.622]}, "method": {"name": "HSE06 supercell at one k-point, with the atoms held where r²SCAN left them after a search in PBEsol, and corrected for its size", "program": "VASP 6.6.1, with our DFT code for the band gap and the permittivities, and pydefect 0.10.1 for the correction", "known_error": "Seven anion vacancies' levels were 0.5 eV from measured ones on average."}, "notes": ["The remaining notes are on the crystal's structure and ground state.", "The gap in r²SCAN is typically 20 to 30% too narrow, by our tests."], "caution": "Some of these results are doubtful; see the notes after them.", "values": {"host_band_gap_eV": 2.34, "stable_charges": [2, 1, 0], "further_charges_may_be_stable": true, "transition_levels": [{"charges": "+2/+1", "above_valence_band_eV": 2.22, "below_conduction_band_eV": 0.12}, {"charges": "+1/0", "above_valence_band_eV": null, "below_conduction_band_eV": null}]}, "structure": {"cell": {"a": 6.999, "b": 9.562, "c": 6.533}, "sites": [["Ca", "4c", 0.0908, 0.25, 0.4681], ["Hf", "4a", 0, 0, 0], ["S", "4c", 0.4672, 0.25, 0.622], ["S", "8d", 0.1911, 0.5616, 0.6841]], "relaxed_in": "r²SCAN", "starting_structure": "a calculated one from the Materials Project"}, "ground_state": {"method": "r²SCAN", "program": "our DFT code", "energy_above_hull_meV_per_atom": 30, "magnetic_order": "none"}, "notes_on_the_results": {"notes": ["Charges from +2 to 0 were calculated, in a supercell of 60 atoms whose images lie 9.6 Å apart. There, at one mean-value k-point, away from Γ, VASP relaxed six defect structures with PBEsol, and then, with r²SCAN, the best at each charge that the defect held. A relaxation stops, often at its first step in the second functional, once it is predicted to gain under 4 meV more in the first or 8 meV in the second, and that gain is counted. One that runs out of steps may have up to 50 meV left. The size correction (after Kumagai and Oba) uses a static permittivity of 32 to 34 by axis. Of two sites it is on the one that is lowest at a charge of +2, by 0.29 eV in PBEsol. Its other charges were started only there, and on another site its levels may differ.", "VASP then ran HSE06 on three of the defect's structures and on the perfect cell, with the atoms held. Those are the states that were stable in r²SCAN or might become so, and the hybrid hasn't tested any other charge. The valence-band top is the perfect cell's highest level, moved by r²SCAN's step from its k-point to the true top, and the gap of 2.3 eV is HSE06's by our DFT code. These values leave out spin–orbit coupling, which narrows the ground state's gap by 0.06 eV.", "As the Fermi level rises through the gap, the defect's charge goes from +2 to +1, then 0. (+2/+1) lies 2.22 eV above the valence-band top and 0.12 eV below the conduction-band bottom. (+1/0) isn't settled: at a charge of 0, a further electron may well be held like the one before it, but this method can't show by how much. It isn't known whether the defect can turn negative.", "Counting from the valence-band top, the study from r²SCAN's energies, in the same gap, has (+2/+1) at 2.12 eV; (+1/0) not settled.", "At a charge of +2, its 2 nearest Hf (at first 2.53 Å away) move about 0.35 Å outwards, and its 2 nearest Ca (at first 2.82 Å away) move about 0.15 Å outwards. At a charge of +1, with one unpaired electron and 54% of the atoms' spin on two Hf, its 2 nearest Hf (at first 2.53 Å away) move about 0.2 Å outwards, and its 2 nearest Ca (at first 2.82 Å away) move by under 0.05 Å on average.", "These further numbers aren't settled. By HSE06's own states, at +2, +1 and 0, (+1/0) lies 0.19 eV inside the conduction band. The energy of so spread an electron depends on the cell. At its one k-point, the perfect crystal's lowest empty level lies 0.39 eV above the conduction-band bottom, and the electron gains up to 0.10 eV by exchange with itself."]}, "run_times": {"this_property": ["Our DFT code, r²SCAN single point (20 atoms, 24 k-points): 15 s on 4 vCPUs (AMD EPYC).", "Our DFT code, HSE06 single point with band energies (20 atoms, 24 k-points, bands at 4 k-points): 3.3 min on 16 vCPUs (AMD EPYC).", "Our DFT code, r²SCAN single point with band energies (20 atoms, 54 k-points, bands at 4 k-points): 21 s on 4 vCPUs (AMD EPYC).", "Our DFT code, r²SCAN DFPT Γ-point phonons, permittivity and Born charges with their ground state (20 atoms, 36 k-points, further k-points of its own for the field's response): 2.5 min on 16 vCPUs (AMD EPYC).", "pydefect, finite-size charge corrections, 8 runs: 2 to 3 s each on 4 vCPUs (AMD EPYC), summing to 18 s.", "Its runs, timed or not, include those on the perfect crystal, and the semilocal search for the defect's structures."]}}